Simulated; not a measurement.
{"formula": "Y5Mg24", "space_group": "I-43m", "property": "electron–phonon coupling and superconductivity", "method": {"name": "An attempt at harmonic phonons and their coupling to the electrons by linear response in r²SCAN, without spin–orbit coupling, and then at the isotropic Eliashberg equations, with an assumed μ* of 0.13, the conventional value (arXiv:cond-mat/9604124), which we take at the phonons' root mean square energy", "program": "dft", "known_error": "In our tests on 39 superconductors it gave 0.3 to 5.5 times the measured transition temperature, and typically 1.3 times, on 20 its λ was typically 1.5 times the value inferred from experiment, and a few metals that hardly superconduct, or don't, got transitions of up to 12 K."}, "notes": ["The DFT code relaxed the crystal again in r²SCAN, where its volume is the same. Linear response gave its harmonic phonons and their coupling to the electrons, on a mesh that stands for a supercell 11 Å wide. The electrons' smearing of 0.4 eV, with which the phonons were calculated, can hide a weak charge-density wave. For the sums over the Fermi surface, the phonons and their coupling were interpolated onto a much denser mesh."], "caution": "Some of these results are doubtful; see the notes after them.", "values": {"electron_phonon_coupling_lambda": null, "superconducting_temperature_K": null}, "structure": {"cell": {"a": 11.255}, "sites": [["Y", "2a", 0, 0, 0], ["Y", "8c", 0.1876, 0.1876, 0.1876], ["Mg", "24g", 0.09, 0.09, 0.7189], ["Mg", "24g", 0.1438, 0.1438, 0.4683]], "relaxed_in": "r²SCAN", "starting_structure": "a calculated one from the Materials Project"}, "ground_state": {"method": "r²SCAN", "program": "dft", "energy_above_hull_meV_per_atom": 10, "magnetic_order": "ferromagnetic", "kind_of_order_is_decided_in_this_method": false}, "notes_on_the_results": {"notes": ["No value is given. The ground state has moments, which a run in PBEsol didn't keep, and this calculation is of the crystal without them.", "The run's numbers follow all the same. They may be far off.", "Coupling: λ = 0.36, with 0.67 states per eV per atom at r²SCAN's Fermi level. The density of states is averaged over much less than 0.1 eV, and a mean over that range differs from it. The phonons that couple have a logarithmic mean of 15.8 meV and a root mean square of 19.2 meV, so λ⟨ω²⟩ = 134 meV². That product goes inversely as the mass of the atoms that move, so it weighs light atoms most, and compares the strength of scattering only between crystals of like masses. The highest phonon is 35.5 meV.", "Phonons under 15.8 meV give half of λ. By wavevector, the 46% of the zone that couples most strongly gives half. The three lowest of the 87 branches give 10%. By the atoms that move, Y gives 0.11 and Mg gives 0.26.", "Transition: the isotropic Eliashberg equations give 0.12 K with an assumed repulsion of μ* = 0.13 at the phonons' root mean square energy, 0.37 K with 0.10 and none down to 0.1 K with 0.16. McMillan's formula gives 0.14 K, and Allen and Dynes's 0.15 K.", "The anisotropic equations, which let the gap vary over the Fermi surface as it can in a clean crystal, and follow the density of states away from the Fermi level, give 0.12 K. At a quarter of that temperature, the middle 90% of the states at the Fermi level have gaps of 0.016 to 0.020 meV, a spread of 18% of their mean. With a transition under 1 K, that spread is unsure, and isn't among the values.", "The coupling makes the electrons 1 + λ = 1.36 times as heavy, and with that their heat capacity over the temperature is γ = 62.22 mJ/(mol K²) per formula unit. The bands alone give a plasma energy of E = 2.7 eV and a Fermi speed of v = 0.31 × 10⁶ m/s, in the mean over directions. Without defects, the London penetration depth is then ħc√(1 + λ)/E = 87 nm. Mitrović's fit gives a superconducting gap of Δ = 0.0186 meV for the isotropic transition, and so a coherence length of ħv/(πΔ(1 + λ)) = 2610 nm.", "With an eighth of the points on the mesh for the Fermi surface, λ comes out 6% lower, and the transition 0.1 K lower. The density of states on the mesh for the Fermi surface is 5% above the converged one, so λ is probably about as much too high. The figure that is given for the states at the Fermi level is the converged one, and not the mesh's. There were 2 runs, in which the phonons' mesh, the k-points and the Fermi surface's mesh stood for supercells of the following widths. At 11, 34 and 90 Å, the Fermi surface wasn't well resolved, and λ was 0.30. The run at 11, 34 and 135 Å gave this result. The phonons' own mesh wasn't refined. At q = (0.5, 0.5, 0) in the reciprocal axes of the cell that is given, where a distortion would double the primitive cell, the phonons are merely interpolated, so an instability there could be missed.", "The remaining notes are on the crystal's structure and ground state.", "The magnetic order is undecided, since the lowest states are too close to rank with confidence. DFT often gives a metal weak moments that the real one lacks, so this one's may not be real."]}, "run_times": {"this_property": ["r²SCAN single point (29 atoms, 3×3×3 k-mesh): 8 s on 4 vCPUs (AMD EPYC).", "r²SCAN single point (29 atoms, 5×5×5 k-mesh): 17 s on 16 vCPUs (Intel Xeon).", "r²SCAN relaxation (29 atoms, 4×4×4 k-mesh, 2 steps): 13 s on 16 vCPUs (Intel Xeon).", "r²SCAN DFPT electron–phonon coupling with its ground state, Boltzmann resistivity and Eliashberg equations, 2 runs (29 atoms, 54 k-points, 2-point q-mesh): 65 min (1,024-point fine k- and q-mesh) and 3.4 h (3,456-point fine k- and q-mesh) on 60 vCPUs.", "Together these used 271 vCPU-hours."]}}